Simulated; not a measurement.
{"formula": "CuAl2", "space_group": "I4/mcm", "property": "the elastic constants, and the bulk, shear and Young's moduli", "method": {"name": "small strains, starting from the crystal as relaxed in PBE+D3", "program": "our DFT code", "run_in": "PBE+D3", "as_run": ["Our DFT code strained the relaxed crystal, in PBE+D3."], "in_general": "The cell is strained slightly along each independent direction, its atoms are relaxed, and the elastic constants are read from the stresses, in the ground state's own method and magnetic order. The moduli are Hill's means for a dense polycrystal at 0 K. They say how a perfect crystal gives at first, and nothing of when it yields or breaks. Our DFT code, VASP or ABINIT gives the forces and stresses, and our own scripts fit the constants to them. Outside our DFT code they also relax the atoms, and they correct VASP's stress for its cutoff."}, "notes": ["Our DFT code strained the relaxed crystal, in PBE+D3."], "values": {"bulk_modulus_in_GPa": 112, "shear_modulus_in_GPa": 44, "Young's_modulus_in_GPa": 118}, "structure": {"cell": {"a": 5.966, "c": 4.809}, "sites": [["Cu", "4a", 0, 0, 0.25], ["Al", "8h", 0.1581, 0.6581, 0]], "relaxed_in": "PBE+D3", "starting_structure": "a measured one from the Crystallography Open Database"}, "notes_on_the_results": {"notes": ["Elastic constants in GPa (atoms relaxed under strains of about 2%, x along a and y in the plane of a and b): C₁₁ = 190, C₁₂ = 83.0, C₁₃ = 65.1, C₃₃ = 201, C₄₄ = 30.9, C₆₆ = 48.9.", "A polycrystal, by Hill's mean: bulk modulus 112 GPa, shear modulus 44.5 GPa, Young's modulus 118 GPa, Poisson's ratio 0.32."]}, "run_times": {"this_calculation": ["Our DFT code, PBE+D3 relaxation in a fixed cell for the elastic constants, 4 runs (6 atoms, 14×14×14 k-mesh): from 11 s (3 steps) to 15 s (4 steps) on 16 vCPUs (AMD EPYC), summing to 52 s."]}}